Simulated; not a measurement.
{"formula": "CuAs2", "space_group": "P2_1/c", "property": "surface energy and band edges", "of": {"face": "(1 0 -1)", "termination": "Cu, with As at 0.23 Å beneath it as cut"}, "method": {"name": "r²SCAN on a slab, with HSE06 for the band edges that are marked so", "program": "dft", "known_error": "In our tests on ten faces, ionisation energies were on average 0.4 eV off in HSE06 and 0.8 in r²SCAN, and up to 1.1 and 1.7 too low (MgO), and seven faces' affinities 0.3 and 0.4 eV off on average, and up to 0.9 and 1.2; the surface energy is untested."}, "notes": ["The band edges are the crystal's own, and leave out the face's states in the gap.", "The cut breaks 9.6 Cu–As (2.39 to 2.40 Å) and 4.8 As–As (2.48 Å) bonds per nm², for the two new faces together.", "The slab is bare and stoichiometric. A learned potential (PET-OMat) chose its cut and starting positions, from which r²SCAN relaxed it, with its middle held. A reconstruction may have been missed."], "caution": "Some of these results are doubtful; see the notes after them.", "structure": {"cell": {"a": 6.069, "b": 5.156, "c": 8.036, "beta": 112.06}, "sites": [["Cu", "4e", 0.1483, 0.0146, 0.431], ["As", "4e", 0.2237, 0.7162, 0.6983], ["As", "4e", 0.4013, 0.1325, 0.077]], "relaxed_in": "r²SCAN", "starting_structure": "a calculated one from the Alexandria database", "slab": {"atoms": 36, "thickness_A": 16.8, "surface_cell": {"a": 5.16, "b": 8.05, "gamma": 90.0}}}, "values": {"surface_energy_J_per_m2": 0.66, "ionisation_energy_eV": 4.86, "electron_affinity_eV": 4.23, "ionisation_energy_hse06_eV": 5.06, "electron_affinity_hse06_eV": 3.98, "gap_at_face_eV": 0.34, "empty_surface_states_below_conduction_bottom_eV": 0.29, "tensile_surface_stress_averaged_over_directions_N_per_m": -0.1, "outer_atoms_move_out_from_slab_middle_A": {"Cu": -1.3}}, "ground_state": {"method": "r²SCAN", "program": "dft", "energy_above_hull_meV_per_atom": 4, "magnetic_order": "none"}, "notes_on_the_results": {"notes": ["Relaxing forms new Cu–As bonds of 2.32 Å in place of severed ones.", "It moves Cu atoms by up to 2.2 Å, so the values are of a face that has rearranged, and may no longer end as it was cut.", "Another cut of this face, which the learned potential puts about as low or lower, wasn't calculated to the end or failed a check.", "The remaining notes are on the crystal's structure and ground state.", "At its size, the gap in r²SCAN is typically 20 to 40% too narrow, by our tests, and can be under half the real one."]}, "run_times": {"this_property": ["The learned potential PET-OMat, first guess at the structure, which DFT may not use (12 atoms): 10 s on 4 vCPUs (AMD EPYC).", "The learned potential PET-OMat, screening and relaxations of candidate slabs, 3 runs (at most 128 atoms): from 70 s (1 face) to 5.5 min (12 faces) on 16 vCPUs (AMD EPYC), summing to 8.3 min.", "r²SCAN relaxation in a fixed cell, 9 runs (cell with vacuum): from 17 s (24 atoms, 15 k-points, 4 steps) to 81 s (36 atoms, 42 k-points, 4 steps) on 16 vCPUs, summing to 5.4 min.", "r²SCAN single point, 10 runs: from 13 s (24 atoms, 16 k-points, cell with vacuum) to 78 s (36 atoms, 99 k-points, cell with vacuum) on 16 vCPUs, summing to 5.9 min.", "r²SCAN single point, 4 runs: from 20 s (12 atoms, 144 k-points) to 35 s (24 atoms, 8 k-points, cell with vacuum) on 4 vCPUs (AMD EPYC), summing to 1.8 min.", "r²SCAN single point with band energies, 2 runs (36 atoms, 24 k-points, bands at 22 k-points, cell with vacuum): 37 to 58 s each on 16 vCPUs (AMD EPYC).", "r²SCAN single point with band energies, 2 runs (12 atoms, 80 k-points, bands at 1 k-point): 12 to 16 s each on 4 vCPUs (AMD EPYC).", "HSE06 single point with band energies (12 atoms, 80 k-points, bands at 10 k-points): 34 s on 16 vCPUs (AMD EPYC).", "HSE06 single point, 3 runs (24 atoms, cell with vacuum): from 42 s (8 k-points) to 93 s (16 k-points) on 16 vCPUs (AMD EPYC), summing to 3.7 min.", "Together these used 7.0 vCPU-hours.", "These runs were for 4 cuts of its faces together."]}}